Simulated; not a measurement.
{"formula": "NiIrAu", "space_group": "P4/nmm", "property": "magnetic ordering temperature, exchange couplings and magnons", "method": {"name": "r²SCAN linear response, with a classical Monte Carlo", "program": "The DFT code and UppASD 6.0.2"}, "notes": ["The spins are turned slightly, with all the electrons free to relax, and the energy is mapped on E = −Σ J e·e over pairs of unit vectors, so a positive J favours parallel spins.", "The Curie–Weiss temperature is much rougher than an ordering temperature, and can have the wrong sign where couplings compete.", "A coupling's neighbours are the number of such pairs that an atom of its first site has, on average.", "The values leave out spin–orbit coupling.", "The remaining notes are on the crystal's structure and ground state.", "r²SCAN can give a metal moments that are too large, or that the real one lacks, and can choose the wrong order."], "caution": "Some of these results are doubtful; see the notes after them.", "structure": {"origin_choice": 2, "cell": {"a": 2.735, "c": 11.349}, "sites": [["Ni", "2c", 0.25, 0.25, 0.2316], ["Ir", "2c", 0.25, 0.25, 0.9173], ["Au", "2c", 0.25, 0.25, 0.6015]], "relaxed_in": "r²SCAN", "starting_structure": "a calculated one from the Alexandria database"}, "values": {"neel_temperature_K": 218, "mean_field_temperature_K": 299, "curie_weiss_temperature_K": 222, "model_keeps_the_order": true, "magnon_bandwidth_meV": 465, "fastest_magnon_speed_km_per_s": 34, "mean_spins_with_what_they_induce_μB": {"Ni": 0.69, "Ir": 0.33}, "chief_couplings": [{"pair": "Ni–Ir", "distance_Å": 2.57, "neighbours": 4, "spins": "parallel", "J_meV": 9.1}, {"pair": "Ni–Ir", "distance_Å": 3.57, "neighbours": 1, "spins": "opposed", "J_meV": 0.6}, {"pair": "Ni–Ir", "distance_Å": 4.49, "neighbours": 4, "spins": "opposed", "J_meV": 1.7}, {"pair": "Ni–Ir", "distance_Å": 4.64, "neighbours": 8, "spins": "parallel", "J_meV": 1.2}, {"pair": "Ni–Ir", "distance_Å": 5.26, "neighbours": 4, "spins": "opposed", "J_meV": -4.6}, {"pair": "Ir–Ir", "distance_Å": 2.69, "neighbours": 4, "spins": "opposed", "J_meV": 1.5}, {"pair": "Ir–Ir", "distance_Å": 2.73, "neighbours": 4, "spins": "parallel", "J_meV": 2.1}, {"pair": "Ni–Ni", "distance_Å": 2.73, "neighbours": 4, "spins": "parallel", "J_meV": 8.6}, {"pair": "Ni–Ni", "distance_Å": 3.87, "neighbours": 4, "spins": "parallel", "J_meV": 0.6}, {"pair": "Ni–Ni", "distance_Å": 7.83, "neighbours": 4, "spins": "opposed", "J_meV": -4.4}, {"pair": "Ni–Ni", "distance_Å": 15.03, "neighbours": 16, "spins": "opposed", "J_meV": -0.2}]}, "ground_state": {"method": "r²SCAN", "program": "dft", "energy_above_hull_meV_per_atom": 68, "magnetic_order": "antiferromagnetic"}, "notes_on_the_results": {"notes": ["In this calculation it is a metal.", "All of one atom's couplings add up to: Ni +88.5, Ir +63.4 meV. In such a sum each counts as positive where it favours this order. The model fades them out between 12 and 24 Å, and each sum is of the faded ones, though the chief couplings are given whole. In the model, parallel spins lie 9.2 meV per spin above this order, with the structure held.", "In the model this order is stable against every small turn, so no spiral, canting or other order lies lower.", "In one direction its order has next to no stiffness, since its layers or chains are hardly coupled or since couplings cancel, and a lone layer or chain of such spins never quite orders. So the Monte Carlo's figure is only an estimate: the temperature at which the order spreads across the finite sample that was simulated, or across one of its layers. Whether and where the real crystal orders would depend on its anisotropy and on quantum fluctuations, which are left out. Couplings that oppose this order cancel 40% of those that favour it. The Monte Carlo's figure is sensitive to errors in that share.", "The magnons are from linear spin-wave theory without anisotropy. The long waves' speed in the slowest direction couldn't be settled. The higher magnons would be broadened by the electrons' spin flips. The model holds these small moments at a fixed size, so its magnons may be far off.", "The response is on a k-mesh of 648 points, with a smearing of 0.1 eV.", "Moments this small change their size as they turn, which the model leaves out, so the temperatures may be wrong by a factor of two or more.", "A metal's distant couplings converge slowly. In our test on 142 metals of up to 16 atoms, by the force theorem, a k-mesh 1.5 times as fine, with the couplings faded out by 36 Å, changed the mean-field temperature by a median 1%. It changed those stiffnesses and magnon speeds that we would give as values by a median 3%, and one in ten by over 14%, and it reversed the order's stability against small turns in 9 of the metals."]}, "run_times": {"this_property": ["r²SCAN single point (12 atoms, 98 k-points, spin-polarised, light settings): 9 s on 4 vCPUs (AMD EPYC).", "r²SCAN single point with exchange couplings (12 atoms, 648 k-points, spin-polarised): 22 min on 16 vCPUs (Intel Xeon).", "UppASD, classical Heisenberg Monte Carlo temperature scan with the model's ground state and spin waves (8 spins and 10,832 couplings per cell, supercells of some thousands of spins): 24 min on 4 vCPUs (AMD EPYC).", "Together these used 7.5 vCPU-hours."]}}